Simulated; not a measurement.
{"material": "amorphous Mg₀.₈Ta₀.₂O₁.₃ on SiGe₃", "family": "amorphous insulators on silicon, germanium and other cubic channels", "design": {"channel": "SiGe3", "host": "Mg", "guest": "Ta", "share": 0.2, "nitrogen": 0}, "what": "one cell of amorphous Mg₀.₈Ta₀.₂O₁.₃", "formula": "Mg40Ta10O65", "method": "Quenched from the melt with the learned potential PET-MAD, which also gave the vibrations, and relaxed with its cell in r²SCAN (our DFT code). The gap with vibrations is from one snapshot, so its difference from the gap at rest is noisy. A gap is at Γ. It passes over one filled level for every 20 anions, and up to as many empty ones that are spread over fewer than ten atoms. The optical permittivity is from r²SCAN in VASP.", "check_against_measurements": {"summary": "This method failed its check, against internal photoemission from one group on 12 channels and photoemission from seven groups on silicon. Between channels, a change in the insulator's conduction edge over the channel's valence edge was 0.68 eV off (root mean square), where 0.5 was allowed and predicting no change gives 0.70. A change of insulator was 0.69 eV off for electrons, against 0.64, and 0.87 for holes, against 0.92. Without silica, both were about twice as far off as predicting no change. Against internal photoemission, the conduction edges of insulators other than silica lay 0.5 eV too low on silicon, on average, and 0.5 eV too high on germanium. Barriers for holes were 0.7 eV too high on average, and Al₂O₃'s and HfO₂'s on silicon 0.9 to 2.3 eV too high. Nine of the alloy channels weren't compared, SiGe among them. The channel's gap, which the barrier for electrons subtracts, is unchecked, as are the density, the permittivity and the bonds.", "properties": {}}, "caveats": ["By our own rule, a cell is partly crystallised if its cations' strongest Bragg peak is over half a perfect crystal's. Glassy ones have 0.15 to 0.4 of it, and some lie between.", "The hybrid's gaps of these glasses can miss those of real films by about 2 eV either way. Silica's is 9.9 eV against a measured 8.9 (Afanas'ev and Stesmans, 2000)."], "quench_ps": 14.7, "partly_crystallised": false, "density_g_cm3": 4.7, "optical_permittivity_zz": 3.202, "gap_ev": {"r2scan": 4.124, "hse06": 5.141, "dielectric_dependent_pbe0": 6.468, "dielectric_dependent_pbe0_with_vibrations": 6.261}, "cations": {"Mg": {"anions_around": 4.775, "median_bond_angstrom": 2.032}, "Ta": {"anions_around": 5.8, "median_bond_angstrom": 1.971}}, "largest_force_left_ev_angstrom": 0.055, "structure_from_learned_potential": {"lattice_angstrom": [[11.07, 0.0, 0.0], [0.0, 11.07, 0.0], [0.0, 0.0, 11.07]], "sites_fractional": [["O", 0.6681, 0.2935, 0.8576], ["O", 0.7387, 0.1664, 0.1155], ["O", 0.4446, 0.6562, 0.6827], ["O", 0.1167, 0.6296, 0.9624], ["Mg", 0.9791, 0.9299, 0.1126], ["O", 0.2458, 0.792, 0.1619], ["O", 0.0919, 0.4259, 0.8656], ["Mg", 0.8106, 0.9933, 0.7648], ["Mg", 0.5623, 0.4022, 0.9468], ["Mg", 0.239, 0.0603, 0.218], ["O", 0.6178, 0.5539, 0.8609], ["Mg", 0.3443, 0.0556, 0.6599], ["Mg", 0.6868, 0.8723, 0.9853], ["Ta", 0.4661, 0.6574, 0.8457], ["Mg", 0.985, 0.1227, 0.3288], ["O", 0.6482, 0.8972, 0.3655], ["Mg", 0.8514, 0.286, 0.8757], ["Mg", 0.965, 0.7351, 0.8937], ["Mg", 0.068, 0.0207, 0.8526], ["Mg", 0.0536, 0.714, 0.5797], ["O", 0.2004, 0.7077, 0.4716], ["O", 0.7035, 0.6084, 0.6089], ["O", 0.013, 0.5486, 0.4882], ["O", 0.8037, 0.1705, 0.7142], ["Mg", 0.6108, 0.2046, 0.7063], ["Mg", 0.0066, 0.5039, 0.7035], ["O", 0.4274, 0.4269, 0.1895], ["O", 0.3322, 0.9856, 0.0624], ["O", 0.3735, 0.1794, 0.5313], ["O", 0.9289, 0.2779, 0.2673], ["O", 0.7898, 0.7658, 0.8833], ["Mg", 0.4787, 0.2491, 0.2107], ["O", 0.4674, 0.9342, 0.5973], ["Ta", 0.788, 0.3209, 0.1742], ["Ta", 0.1588, 0.2676, 0.7986], ["O", 0.8353, 0.024, 0.3384], ["Mg", 0.2326, 0.5541, 0.8318], ["Mg", 0.2028, 0.7901, 0.9923], ["O", 0.8309, 0.4893, 0.2766], ["O", 0.1681, 0.3877, 0.1016], ["O", 0.1337, 0.0755, 0.4255], ["O", 0.6344, 0.1449, 0.531], ["O", 0.4617, 0.0995, 0.7918], ["O", 0.7105, 0.673, 0.1463], ["Mg", 0.63, 0.157, 0.9657], ["Ta", 0.8694, 0.6445, 0.2082], ["O", 0.5443, 0.8038, 0.8811], ["Ta", 0.0451, 0.4931, 0.0371], ["O", 0.2938, 0.3403, 0.7389], ["O", 0.9349, 0.1282, 0.5225], ["Ta", 0.078, 0.9943, 0.574], ["Mg", 0.1485, 0.7009, 0.2771], ["Mg", 0.5537, 0.9461, 0.7668], ["Ta", 0.688, 0.0059, 0.2311], ["O", 0.9591, 0.6759, 0.7234], ["Mg", 0.6913, 0.4642, 0.7227], ["O", 0.6538, 0.3228, 0.2812], ["O", 0.1745, 0.1078, 0.723], ["O", 0.4833, 0.7227, 0.4557], ["O", 0.5688, 0.926, 0.123], ["Mg", 0.3787, 0.116, 0.9497], ["Mg", 0.3373, 0.366, 0.0294], ["O", 0.8596, 0.4047, 0.7371], ["Mg", 0.4183, 0.596, 0.3357], ["O", 0.2487, 0.5611, 0.3147], ["O", 0.234, 0.2205, 0.9505], ["O", 0.7288, 0.8975, 0.6345], ["O", 0.3102, 0.7201, 0.8752], ["O", 0.0055, 0.183, 0.8916], ["O", 0.3676, 0.4812, 0.5045], ["O", 0.1763, 0.5598, 0.6609], ["Ta", 0.8943, 0.2724, 0.6122], ["O", 0.9228, 0.3578, 0.0377], ["Mg", 0.2608, 0.3952, 0.2567], ["Mg", 0.7685, 0.0364, 0.5115], ["Mg", 0.3482, 0.7951, 0.5498], ["Mg", 0.5943, 0.4854, 0.212], ["O", 0.0672, 0.0766, 0.1683], ["O", 0.5755, 0.3737, 0.6181], ["Mg", 0.7337, 0.6135, 0.9764], ["Mg", 0.7723, 0.549, 0.4528], ["O", 0.0349, 0.5533, 0.2054], ["Mg", 0.8879, 0.8555, 0.3639], ["O", 0.6933, 0.4345, 0.0725], ["Mg", 0.6215, 0.7226, 0.3115], ["O", 0.3949, 0.4966, 0.9164], ["O", 0.4735, 0.7135, 0.2092], ["O", 0.6824, 0.0152, 0.8779], ["Mg", 0.7887, 0.7322, 0.706], ["Mg", 0.241, 0.2134, 0.426], ["O", 0.8014, 0.9273, 0.1192], ["Mg", 0.0692, 0.2218, 0.061], ["O", 0.5646, 0.1121, 0.2855], ["O", 0.9004, 0.6052, 0.0301], ["Ta", 0.4033, 0.8682, 0.1787], ["O", 0.8172, 0.3662, 0.4932], ["O", 0.9842, 0.7837, 0.2302], ["Ta", 0.1999, 0.5297, 0.4887], ["O", 0.2187, 0.9109, 0.6119], ["Mg", 0.6457, 0.3077, 0.4599], ["O", 0.3047, 0.2185, 0.26], ["O", 0.0546, 0.8815, 0.9582], ["O", 0.5993, 0.5424, 0.3766], ["Mg", 0.4035, 0.339, 0.6047], ["Mg", 0.597, 0.8331, 0.5314], ["Mg", 0.9882, 0.4252, 0.3538], ["O", 0.0551, 0.314, 0.6508], ["O", 0.9956, 0.8659, 0.4994], ["O", 0.9763, 0.9708, 0.7151], ["Mg", 0.4897, 0.0629, 0.4473], ["O", 0.1549, 0.3698, 0.4101], ["O", 0.3695, 0.955, 0.3161], ["O", 0.8037, 0.7039, 0.3641], ["O", 0.4807, 0.2437, 0.0261], ["Mg", 0.5316, 0.5702, 0.5476]]}, "structure_after_r2scan": {"lattice_angstrom": [[11.029, 0.021, 0.193], [0.021, 11.027, 0.449], [0.193, 0.449, 11.124]], "sites_fractional": [["O", 0.6707, 0.3007, 0.8621], ["O", 0.7335, 0.1752, 0.1172], ["O", 0.5461, 0.7675, 0.7335], ["O", 0.1195, 0.6201, 0.9287], ["Mg", 0.9885, 0.9281, 0.1109], ["O", 0.2646, 0.7514, 0.1174], ["O", 0.0844, 0.4164, 0.8612], ["Mg", 0.8033, 0.9801, 0.7817], ["Mg", 0.5628, 0.4036, 0.9592], ["Mg", 0.2523, 0.0492, 0.2099], ["O", 0.625, 0.5628, 0.863], ["Mg", 0.3444, 0.0601, 0.6557], ["Mg", 0.6923, 0.8638, 0.0175], ["Ta", 0.4754, 0.6716, 0.8657], ["Mg", 0.9882, 0.1166, 0.3213], ["O", 0.6683, 0.8802, 0.376], ["Mg", 0.8552, 0.2841, 0.8788], ["Mg", 0.9589, 0.7416, 0.8821], ["Mg", 0.0679, 0.0173, 0.8525], ["Mg", 0.0771, 0.7271, 0.5931], ["O", 0.1892, 0.7069, 0.4443], ["O", 0.7068, 0.6063, 0.6131], ["O", 0.0053, 0.539, 0.4782], ["O", 0.8035, 0.169, 0.7262], ["Mg", 0.6139, 0.212, 0.7102], ["Mg", 0.0017, 0.5106, 0.7178], ["O", 0.4271, 0.4133, 0.1611], ["O", 0.3458, 0.9827, 0.0584], ["O", 0.3665, 0.2004, 0.5314], ["O", 0.93, 0.2737, 0.2569], ["O", 0.7826, 0.7841, 0.8824], ["Mg", 0.4785, 0.24, 0.2018], ["O", 0.4435, 0.956, 0.5553], ["Ta", 0.7826, 0.3273, 0.1758], ["Ta", 0.1585, 0.2621, 0.8014], ["O", 0.8329, 0.0304, 0.3424], ["Mg", 0.2457, 0.5412, 0.8059], ["Mg", 0.2062, 0.7696, 0.9577], ["O", 0.8336, 0.4837, 0.2603], ["O", 0.1653, 0.3846, 0.0958], ["O", 0.131, 0.0725, 0.4284], ["O", 0.6418, 0.1734, 0.5333], ["O", 0.4666, 0.0971, 0.7755], ["O", 0.7256, 0.6971, 0.1393], ["Mg", 0.6335, 0.153, 0.9728], ["Ta", 0.8763, 0.6459, 0.205], ["O", 0.5055, 0.77, 0.9872], ["Ta", 0.0434, 0.492, 0.0261], ["O", 0.2908, 0.3563, 0.7475], ["O", 0.9301, 0.1293, 0.5245], ["Ta", 0.0561, 0.9838, 0.5693], ["Mg", 0.1552, 0.6949, 0.2545], ["Mg", 0.5637, 0.9449, 0.7686], ["Ta", 0.689, 0.0051, 0.2401], ["O", 0.9445, 0.6802, 0.7188], ["Mg", 0.6904, 0.4592, 0.7365], ["O", 0.6465, 0.3208, 0.2822], ["O", 0.1926, 0.101, 0.7438], ["O", 0.4785, 0.7191, 0.4777], ["O", 0.5747, 0.9227, 0.1449], ["Mg", 0.3817, 0.1145, 0.9363], ["Mg", 0.334, 0.3564, 0.0184], ["O", 0.8614, 0.4027, 0.729], ["Mg", 0.4134, 0.603, 0.3687], ["O", 0.2586, 0.5558, 0.3103], ["O", 0.2338, 0.2175, 0.9549], ["O", 0.7134, 0.9188, 0.6429], ["O", 0.3157, 0.7157, 0.8266], ["O", 0.0067, 0.1771, 0.8989], ["O", 0.3552, 0.4947, 0.5203], ["O", 0.1613, 0.5673, 0.6501], ["Ta", 0.8964, 0.2702, 0.6147], ["O", 0.9163, 0.3635, 0.0292], ["Mg", 0.2633, 0.3968, 0.2443], ["Mg", 0.7644, 0.0484, 0.5134], ["Mg", 0.3311, 0.8369, 0.4786], ["Mg", 0.5709, 0.4937, 0.2135], ["O", 0.0762, 0.0667, 0.1698], ["O", 0.5705, 0.3862, 0.6297], ["Mg", 0.734, 0.6155, 0.9839], ["Mg", 0.8263, 0.5587, 0.4936], ["O", 0.043, 0.5558, 0.1915], ["Mg", 0.8707, 0.8501, 0.3648], ["O", 0.6871, 0.45, 0.0768], ["Mg", 0.6279, 0.7123, 0.329], ["O", 0.4006, 0.5006, 0.9065], ["O", 0.4869, 0.6922, 0.2256], ["O", 0.6676, 0.0057, 0.8942], ["Mg", 0.7625, 0.7348, 0.7139], ["Mg", 0.2366, 0.2114, 0.4223], ["O", 0.8097, 0.9399, 0.1273], ["Mg", 0.0707, 0.2184, 0.063], ["O", 0.5578, 0.1022, 0.294], ["O", 0.9054, 0.6119, 0.0229], ["Ta", 0.4075, 0.8383, 0.1546], ["O", 0.8264, 0.3717, 0.49], ["O", 0.9889, 0.7827, 0.2314], ["Ta", 0.1862, 0.5279, 0.4782], ["O", 0.1904, 0.8852, 0.6048], ["Mg", 0.6482, 0.3476, 0.4566], ["O", 0.305, 0.209, 0.2583], ["O", 0.0577, 0.8709, 0.9567], ["O", 0.5858, 0.5237, 0.3863], ["Mg", 0.3989, 0.345, 0.6106], ["Mg", 0.5765, 0.8384, 0.55], ["Mg", 0.9832, 0.4135, 0.346], ["O", 0.0589, 0.298, 0.6523], ["O", 0.9714, 0.8638, 0.5031], ["O", 0.9719, 0.9708, 0.7243], ["Mg", 0.4999, 0.1045, 0.4617], ["O", 0.1518, 0.3683, 0.403], ["O", 0.3371, 0.8981, 0.2955], ["O", 0.8085, 0.6854, 0.3631], ["O", 0.4794, 0.2338, 0.0176], ["Mg", 0.5441, 0.5635, 0.5542]]}, "run_times": ["r²SCAN and HSE06 on the channel's crystal in our DFT code (8 atoms): 227 s on 16 vCPUs (AMD EPYC).", "melt, quench and vibrations of the glass with PET-MAD, 6 runs (115 atoms): 1,229 to 3,295 s each on 4 vCPUs (AMD EPYC, Intel Xeon).", "r²SCAN relaxation of the glass in our DFT code, 6 runs (115 atoms): 214 to 335 s each on 16 vCPUs (AMD EPYC, Intel Xeon).", "levels of the glass in our DFT code, once with HSE06 and twice with dielectric-dependent PBE0, 6 runs (115 atoms): 270 to 458 s each on 16 vCPUs (AMD EPYC, Intel Xeon).", "melt and quench of the insulator on the channel with PET-MAD, 10 runs (242 atoms): 1,206 to 2,637 s each on 16 vCPUs (AMD EPYC).", "r²SCAN relaxation of the stack in our DFT code, 10 runs (242 atoms): 223 to 637 s each on 16 vCPUs (AMD EPYC, Intel Xeon)."]}